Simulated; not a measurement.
{"formula": "Cs2ZnP2Se6", "space_group": "P-1", "property": "relaxed structure and formation energy", "method": {"name": "r²SCAN+rVV10", "program": "dft", "known_error": "On compounds with a large volume per atom in our tests, it missed measured formation enthalpies by 0.06 eV per atom and volumes by 1.7% on average. Its competing phases and elements may have used one too. Put on one zero, their energies agreed within 0.13 meV per atom in nine of ten, but about one magnetic run in fifty ended in another state."}, "notes": ["The hull is built from a list of measured and predicted phases of these elements, in the same method. Most of those were relaxed by a learned potential and then loosely by DFT, which in a few left the potential's cell as it was.", "A label such as Cs1 counts that element's sites, in the structure's order.", "Our list of phases has no other structure of this formula, so none was compared.", "The gap in r²SCAN+rVV10 is typically 20 to 30% too narrow, by our tests."], "structure": {"cell": {"a": 7.676, "b": 7.634, "c": 12.689, "alpha": 104.26, "beta": 96.4, "gamma": 109.75}, "sites": [["Cs", "2i", 0.0971, 0.2593, 0.3997], ["Cs", "2i", 0.198, 0.4035, 0.1079], ["Zn", "2i", 0.452, 0.0329, 0.7513], ["P", "2i", 0.3474, 0.8918, 0.9712], ["P", "2i", 0.412, 0.8374, 0.4626], ["Se", "2i", 0.1338, 0.7767, 0.3711], ["Se", "2i", 0.2205, 0.0348, 0.8705], ["Se", "2i", 0.2432, 0.9041, 0.1278], ["Se", "2i", 0.3214, 0.6066, 0.8773], ["Se", "2i", 0.4083, 0.7245, 0.6075], ["Se", "2i", 0.4148, 0.2594, 0.6493]], "relaxed_in": "r²SCAN+rVV10", "before_relaxation": {"source": "a calculated one from the Materials Cloud three-dimensional crystals database, as copied in the data set Massive Atomic Diversity", "space_group": "P-1", "cell": {"a": 7.62, "b": 7.7, "c": 12.542, "alpha": 104.49, "beta": 95.48, "gamma": 110.16}, "sites": [["Cs", "2i", 0.1023, 0.2582, 0.4016], ["Cs", "2i", 0.2006, 0.4074, 0.1052], ["Zn", "2i", 0.4457, 0.0361, 0.752], ["P", "2i", 0.3472, 0.8903, 0.9721], ["P", "2i", 0.4104, 0.8385, 0.4628], ["Se", "2i", 0.1327, 0.7803, 0.3689], ["Se", "2i", 0.2122, 0.0306, 0.8737], ["Se", "2i", 0.2431, 0.8941, 0.1323], ["Se", "2i", 0.3262, 0.6101, 0.872], ["Se", "2i", 0.4, 0.7265, 0.61], ["Se", "2i", 0.4128, 0.2612, 0.6498]]}}, "values": {"formation_energy_eV_per_atom": -0.79, "energy_above_hull_meV_per_atom": 0, "cohesive_energy_eV_per_atom": 3.2, "band_gap_eV": 2.22, "gap_is_direct": false, "least_direct_gap_eV": 2.24, "density_g_per_cm3": 4.35, "volume_Å3_per_atom": 30.12, "magnetic_order": "none", "dimensions_of_bonding": 3, "is_polar": false, "nearest_neighbours_Å": {"P–Se": 2.14, "Zn–Se": 2.46, "Cs–Se": 3.59}, "neighbours": {"Cs1": "11 Se at 3.59 to 4.50 Å, 1 Zn at 4.02 Å and 1 Cs at 4.19 Å [1 more Se at 5.02 Å]", "Cs2": "10 Se at 3.65 to 4.02 Å, 1 P at 3.90 Å and 1 Zn at 4.03 Å [2 more P at 4.35 to 4.44 Å]", "Zn": "4 Se at 2.46 to 2.49 Å [ZnSe₄ tetrahedron, angles 101 to 122°]", "P1": "3 Se (1 at 2.14 and 2 at 2.22 Å), 1 P at 2.27 Å and 1 Cs at 3.90 Å", "P2": "3 Se (1 at 2.15 and 2 at 2.21 Å) and 1 P at 2.28 Å", "Se1": "1 P at 2.15 Å and 4 Cs at 3.59 to 4.02 Å", "Se2 and Se5": "1 P at 2.21 to 2.22 Å, 1 Zn at 2.46 to 2.49 Å (P–Se–Zn 90 to 97°) and 3 Cs at 3.65 to 3.91 Å", "Se3": "1 P at 2.22 Å, 1 Zn at 2.48 Å (P–Se–Zn 97°) and 4 Cs at 3.66 to 4.34 Å", "Se4": "1 P at 2.14 Å and 3 Cs (1 at 3.70, 1 at 3.71 and 1 at 3.99 Å)", "Se6": "1 P at 2.21 Å, 1 Zn at 2.47 Å (P–Se–Zn 88°) and 2 Cs at 3.72 and 3.78 Å"}, "lowest_mixture_of_other_formulas": [{"formula": "Cs5P5Se12", "space_group": "P-4", "share_of_atoms": 0.667, "formation_energy_eV_per_atom": -0.747}, {"formula": "ZnSe", "space_group": "F-43m", "share_of_atoms": 0.182, "formation_energy_eV_per_atom": -0.828, "structure_is_from": "the Materials Project"}, {"formula": "CsPSe3", "space_group": "P3_121", "share_of_atoms": 0.151, "formation_energy_eV_per_atom": -0.675, "structure_is_by_analogy": true}], "energy_above_that_mixture_meV_per_atom": -39}, "notes_on_the_results": {"notes": ["DFT reaches this structure both by itself and after a learned potential has taken the relaxation's first steps. No distortion of lower symmetry was looked for, except any that an order of spins or orbitals brings, so the crystal may be unstable against one.", "Through its 4 Se, Zn shares corners with 4 P. Through its 3 Se, each P shares corners with 2 Zn. That count leaves out Cs.", "The formation energy is relative to bcc Cs, hcp Zn, black P (measured enthalpies usually start from red P or else from white P, which lies higher) and trigonal Se.", "No moments survive from a start with parallel spins.", "The band gap is indirect, from the zone-boundary point k = (0.5, 0, 0) to Γ. The least direct gap lies at Γ. Here k is in the reciprocal axes of the conventional cell."]}, "run_times": {"relaxation_and_ground_state": ["The learned potential PET-MAD, first guess at the structure, which DFT may not use (22 atoms): 14 s on 4 vCPUs (AMD EPYC).", "r²SCAN+rVV10 single point, 3 runs (22 atoms): from 20 s (18 k-points, spin-polarised) to 38 s (75 k-points) on 16 vCPUs (AMD EPYC), summing to 79 s.", "r²SCAN+rVV10 relaxation, 2 runs (22 atoms): 18 s (12 k-points, 5 steps) and 26 s (18 k-points, 6 steps) on 16 vCPUs (AMD EPYC).", "r²SCAN+rVV10 single point with band energies, 3 runs (22 atoms, 18 k-points): from 13 s (bands at 15 k-points) to 47 s (bands at 95 k-points) on 16 vCPUs (AMD EPYC), summing to 87 s.", "Together these used 57 vCPU-minutes."]}}